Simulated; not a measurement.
{"formula": "PbAl3(BO3)4", "space_group": "R32", "property": "orbital make-up of the electronic states", "method": {"name": "r²SCAN, with Löwdin's projections of the states", "program": "our DFT code", "known_error": "In our tests on 61 crystals, our DFT code and VASP agreed within 0.05 eV on a centre and 1 point on a share nine times in ten, but another choice of orbitals often changes a share by 10 to 60% of itself, and typically moves a centre by 0.1 eV, or by 0.3 for an early metal's d and 0.7 for a metal's p."}, "notes": ["Our DFT code projects the states on free atoms' orbitals, made orthogonal by Löwdin's method, and our own script averages over energy, so counts and shares are approximate.", "A shell's centre is the mean energy of the middle 80% of its filled states, over all its element's atoms, and its marks are the means around their 10% and 90% points. Its count includes its share of the bonds, so a formally empty shell has one too.", "What a shell has below the lowest energy that is counted, as in the 2s bands of N, O and F, is left out, so its count can be short.", "Energies are from the Fermi level, and states are counted down to −12 eV, or −17 for Pb 6s. A shell may have gaps between its marks, so its centre is a mean and needn't be a level. Weight in a distant band can pull a mark far out, and the centre too.", "Densities of states are of both spins, and are converged to about 5%, except beside narrow peaks and in dips. Those at the Fermi level are averaged over about 0.1 eV, so beside a steep edge they take in its tail.", "The rest of the states lies in shells that aren't named, such as most elements' outer s, or in no orbital, as between the atoms.", "These states are calculated without spin–orbit coupling, which would split Pb 6p.", "The remaining notes are on the crystal's structure and ground state.", "Without a U, r²SCAN can turn an insulating oxide or halide with moments into a metal.", "r²SCAN can give a metal moments that are too large, or that the real one lacks, and can choose the wrong order."], "caution": "The crystal's structure or ground state is in some doubt; see the notes after the results.", "values": {"filled_shells": {"Pb 6s": {"electrons_per_atom": 1.5, "centre_eV": -6.06, "lower_mark_eV": -8.7, "upper_mark_eV": -0.2}, "Pb 6p": {"electrons_per_atom": 0.9, "centre_eV": -4.6, "lower_mark_eV": -6.9, "upper_mark_eV": -2.5}, "Al 3p": {"electrons_per_atom": 0.7, "centre_eV": -5.67, "lower_mark_eV": -8.2, "upper_mark_eV": -2.9}, "B 2p": {"electrons_per_atom": 1.0, "centre_eV": -5.85, "lower_mark_eV": -7.9, "upper_mark_eV": -3.3}, "O 2p": {"electrons_per_atom": 5.0, "centre_eV": -4.11, "lower_mark_eV": -7.7, "upper_mark_eV": -1.7}}, "states_at_the_fermi_level_per_eV_per_atom": 0.11, "mean_states_per_eV_per_atom_in_ranges_from_the_fermi_level": {"−1.5 to 0 eV": 0.13, "−0.3 to 0 eV": 0.12, "0 to 0.3 eV": 0.1, "0 to 1.5 eV": 0.033}, "shares_at_the_fermi_level_percent": {"O 2p": 62, "Pb 6s": 32, "B 2p": 1, "Al 3p": 1, "the rest": 4}, "states_at_the_fermi_level_per_eV_per_atom_of_its_element": {"Pb 6s": 0.7, "Pb 6p": 0.007, "Al 3p": 0.007, "B 2p": 0.007, "O 2p": 0.11}}, "structure": {"cell": {"a": 9.355, "c": 7.242}, "sites": [["Pb", "3a", 0, 0, 0], ["Al", "9d", 0.5578, 0, 0], ["B", "3b", 0, 0, 0.5], ["B", "9e", 0.4435, 0, 0.5], ["O", "9e", 0.5907, 0, 0.5], ["O", "9e", 0.8517, 0, 0.5], ["O", "18f", 0.0344, 0.2224, 0.1906]], "relaxed_in": "r²SCAN", "starting_structure": "a calculated one from the Alexandria database"}, "ground_state": {"method": "r²SCAN", "program": "our DFT code", "energy_above_hull_meV_per_atom": 21, "magnetic_order": "ferromagnetic", "kind_of_order_is_decided_in_this_method": false}, "notes_on_the_results": {"notes": ["Within 1.5 eV of the Fermi level the density of states, per eV and atom and averaged over about 0.1 eV, is highest (0.43) at the lower end of that range. Within 1.5 eV of the Fermi level it is lowest (0.000) at the upper end of that range.", "The remaining notes are on the crystal's structure and ground state.", "The magnetic order is undecided, since no order with opposed spins was tried.", "The ground state's Fermi level lies about 0.6 eV below a gap of about 5.0 eV, with 1 hole between them for every 20 atoms.", "By the formula's charges, its Pb has a partly filled s shell, so in the real crystal those ions may split into two valences, and have no moments. In our tests the lowest forms of BaBiO₃, SrBiO₃ and BiO₂ had two Bi sites and no moments."]}, "run_times": {"this_property": ["Our DFT code, r²SCAN single point with density of states (20 atoms, 7×7×7 k-mesh, 12×12×12 k-mesh for the density of states, spin-polarised): 1.9 min on 16 vCPUs (Intel Xeon)."]}}